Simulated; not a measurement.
{"title": "First ligand exchange, on hydroxylated monoclinic HfO₂(-111), with 2.3 terminal OH and 2.3 bridging OH per nm²: HfCp(NMe₂)₃ binds at O–H and loses Cp as CpH", "sort": "first ligand exchange", "process": "Steps of this sort occur in a precursor's half-cycle of atomic layer deposition. These molecules and this surface are one of many combinations that were calculated for comparison, and need not be a working process.", "equation": "O–H* + HfCp(NMe₂)₃ → O–Hf(NMe₂)₃* + CpH", "notation": "A star marks what is bound to the surface. Cp is cyclopentadienyl and NMe₂ is dimethylamido.", "surface": "hydroxylated monoclinic HfO₂(-111), with 2.3 terminal OH and 2.3 bridging OH per nm²", "molecules": ["HfCp(NMe₂)₃, (cyclopentadienyl)tris(dimethylamido)hafnium", "CpH, cyclopentadiene"], "series": [{"series": "on several surfaces: HfCp(NMe₂)₃ binds at X–H and loses Cp as CpH", "what_changes": "the surface", "here": "hydroxylated monoclinic HfO₂(-111), with 2.3 terminal OH and 2.3 bridging OH per nm²"}, {"series": "on hydroxylated monoclinic HfO₂(-111), with 2.3 terminal OH and 2.3 bridging OH per nm²: HfCp(NMe₂)₃ binds at O–H and loses L as HL", "what_changes": "which ligand L reacts", "here": "Cp"}], "method": {"slab": "The slab was cut from the bulk crystal, with 3 trilayers, of which the lowest is held. Water was split on it, at places that were sought with the learned potential PET-MAD and ranked in r²SCAN+rVV10. Its back has the same ending, which is held too. The cell has r²SCAN+rVV10's own lattice constants. A terminal OH can lean over to bridge two Hf at almost no change of energy, so an adsorbate can move it. On the like face of ZrO₂ every OH is bridging. For this record DFT relaxed all but the 45 held atoms of the slab's 126 (Hf₃₆H₁₂O₇₈), in a periodic cell of 11.87 by 12.09 Å at 114° (1.31 nm²) that is 30 Å high.", "dft": "Plane-wave PAW DFT in our DFT code, with a cutoff of 540 eV (around which the plane waves fade out), the Γ point alone, Gaussian smearing of 0.01 eV and a dipole correction. Each gas is one molecule in a box, at the same cutoff. Structures were converged on r²SCAN+rVV10's own forces, to 0.03 eV/Å unless a doubt says otherwise, by our optimiser, in which a learned potential only chooses the next point. Each energy is then a single point with a search for lower electronic states, magnetic ones included. The values in HSE06-D3(BJ), rev-vdW-DF2, RPBE and ωB97M-V are such single points on r²SCAN+rVV10's structures, and not those methods' own minima or saddles. RPBE has no dispersion term, so can put a state that dispersion binds, as it does a large adsorbed molecule, far too high.", "search": "Paths were searched with the potential PET-MAD (PET-MAD-S 1.6, learned from r²SCAN without spin), with D3(BJ) added. From 26 choices of reacting atoms it relaxed 210 poses with the bonds half made, tried to climb from 34 of them to saddles, and drove the bonds from 20 other starts, and found 35 paths, repeats included. The choices were of these sorts: at an OH bonded to one Hf, with that group's own hydrogen; at an OH bonded to two Hf, with that group's own hydrogen; at an OH bonded to two Hf, with the proton of a neighbour, an OH bonded to one Hf; at an OH bonded to one Hf, with the proton of a neighbour, an OH bonded to two Hf; at an O atom bonded to three Hf, with the proton of a neighbour, an OH bonded to two Hf; at an O atom bonded to three Hf, with the proton of a neighbour, an OH bonded to one Hf; at an OH bonded to one Hf, with that group's own hydrogen, from a start that also touches an O atom bonded to three Hf; at an OH bonded to two Hf, with that group's own hydrogen, from a start that also touches an OH bonded to one Hf; and 2 more. A second learned potential made 192 further searches for saddles and relaxed 200 poses of the adsorbed gas. 9 of the lowest paths were then tried in DFT. The record gives one that runs downhill from the gas if there is one, and otherwise the lowest, preferring those without side reactions. Each saddle has a negative curvature in DFT, and was followed down on both sides. A lower path, or another reaction altogether, may exist. Any barrier between the gas and the path's start wasn't searched for in DFT.", "zero_point_terms": "They are harmonic, from the vibrations of 17 atoms at and around the reacting bonds, with all the others held. Each is for r²SCAN+rVV10's own states, and needn't suit a method whose value is between others. None is given for a value whose free molecule isn't wholly among those atoms.", "warnings": "The optimiser's points go through the program's interface for dynamics, which can warn of a trajectory's energy whenever the search jumps to an unrelated structure. A real change of electronic state at a given structure shows against its single point, and is then listed as a doubt."}, "known_errors": ["This sort of step missed our check against measurements. Against 4 measured apparent activation energies, of silanes with silica's OH and of water with Al–CH₃, with zero-point terms added, r²SCAN+rVV10 was off by 0.27 eV on average (31% of their mean size), and too low in 2. On the same structures the error was 0.26 eV (30%) in HSE06-D3(BJ), 0.28 eV (33%) in rev-vdW-DF2, 0.48 eV (56%) in RPBE. Of 5 differences over 0.3 eV between those cases, r²SCAN+rVV10 had the right sign in 3, and was off by 0.45 eV (55%) on average. One reference was measured in supercritical CO₂, and one is our slope through two measured rates. No barrier of a metal precursor, or on a nitride, was checked. As a rough test of energies, one molecule's ligand exchanges in r²SCAN+rVV10 released this share of a whole cycle's measured heat, which includes the film's condensation: 72% for Al₂O₃.", "In 97 random steps of this kind, searched with one potential, a second search with twice the tries found a path more than 0.1 eV lower, or one with no barrier, in 16, where barriers averaged 0.9 eV. Three slower ones hadn't ended, and neither search can find a mechanism that wasn't among its routes.", "On our structures, mostly of non-metals, VASP's single points repeated 133 of r²SCAN+rVV10's barriers to 0.008 eV on average (1% of their mean size), and 159 reaction energies to 0.012 eV (1%). A finer k-mesh moved such values by under 0.01 eV on average (under 1%), and by 0.17 eV at most.", "Energies are electronic ones, extrapolated to no smearing, with no zero-point, thermal or entropy terms and no spin–orbit coupling. They hold for this slab and coverage, and the slab's size wasn't varied for this case."], "doubts": ["Some of these results are doubtful; see the notes after them."], "reacting_bonds": {"site_and_mechanism": "at an OH bonded to one Hf, with that group's own hydrogen, from a start that also touches an O atom bonded to three Hf", "bonds_to_form": ["H124–C128", "Hf127–O121"], "bonds_to_break": ["O121–H124"], "pairs_that_the_search_drew_together": ["Hf127–O109"], "bonds_free_to_break_or_stay": ["Hf127–C128", "Hf127–C129", "Hf127–C130", "Hf127–C131", "Hf127–C132"]}, "outcome": "One saddle was found on the path.", "values": [{"quantity": "barrier", "definition": "The energy of the saddle less that of the adsorbed complex. The path itself starts 0.24 eV above the latter, and no barrier between those two was calculated.", "eV": {"r²SCAN+rVV10": 0.94, "HSE06-D3(BJ)": 0.98, "rev-vdW-DF2": 0.87, "RPBE": 1.1, "ωB97M-V": 1.16}, "agreement": "The slab's 4 methods with dispersion span 0.29 eV, or 31% of r²SCAN+rVV10's value.", "zero_point_term_to_add_eV": {"r²SCAN+rVV10": -0.17}}, {"quantity": "saddle's energy from the gas", "definition": "The energy of the saddle less that of the reactants apart. It's negative where the saddle lies below the gas's level.", "eV": {"r²SCAN+rVV10": -0.56, "HSE06-D3(BJ)": -0.66, "rev-vdW-DF2": -0.19, "RPBE": 2.29, "ωB97M-V": -0.48}, "agreement": "The slab's 4 methods with dispersion agree on the sign, and span 0.47 eV, or 84% of r²SCAN+rVV10's value. RPBE, without dispersion, has the opposite sign to r²SCAN+rVV10."}, {"quantity": "reverse barrier", "definition": "The energy of the saddle less that of the path's end.", "eV": {"r²SCAN+rVV10": 2.59, "HSE06-D3(BJ)": 2.77, "rev-vdW-DF2": 2.44, "RPBE": 2.43, "ωB97M-V": 2.86}, "agreement": "The slab's 4 methods with dispersion span 0.42 eV, or 16% of r²SCAN+rVV10's value.", "zero_point_term_to_add_eV": {"r²SCAN+rVV10": -0.11}}, {"quantity": "largest rise", "definition": "Each method's own largest rise from one state to a later one, between the reactants and the products, among the states that it calculated. In r²SCAN+rVV10 it's from the adsorbed complex to the saddle.", "eV": {"r²SCAN+rVV10": 0.94, "HSE06-D3(BJ)": 0.98, "rev-vdW-DF2": 0.87, "RPBE": 2.29, "ωB97M-V": 1.16}, "agreement": "The slab's 4 methods with dispersion span 0.29 eV, or 31% of r²SCAN+rVV10's value.", "zero_point_term_to_add_eV": {"r²SCAN+rVV10": -0.17}}, {"quantity": "adsorption energy", "definition": "The energy of the adsorbed complex less that of the reactants apart. It's negative where the gas binds, before it reacts. Places near the reacting sites were searched, and DFT also began from the lowest pose of a separate search over the whole face.", "eV": {"r²SCAN+rVV10": -1.5, "HSE06-D3(BJ)": -1.64, "rev-vdW-DF2": -1.07, "RPBE": 1.19, "ωB97M-V": -1.64}, "agreement": "The slab's 4 methods with dispersion agree on the sign, and span 0.57 eV, or 38% of r²SCAN+rVV10's value. RPBE, without dispersion, has the opposite sign to r²SCAN+rVV10."}, {"quantity": "reaction energy", "definition": "The energy of the products apart less that of the reactants apart. It's negative where the step releases energy. The surface after was relaxed from this path's end, and may not be in its lowest form.", "eV": {"r²SCAN+rVV10": -2.63, "HSE06-D3(BJ)": -2.82, "rev-vdW-DF2": -2.21, "RPBE": -0.44, "ωB97M-V": -2.78}, "agreement": "The slab's 4 methods with dispersion agree on the sign, and span 0.61 eV, or 23% of r²SCAN+rVV10's value. RPBE, without dispersion, has the same sign as r²SCAN+rVV10."}, {"quantity": "reaction energy before anything leaves", "definition": "The energy of the path's end less that of the reactants apart.", "eV": {"r²SCAN+rVV10": -3.15, "HSE06-D3(BJ)": -3.42, "rev-vdW-DF2": -2.63, "RPBE": -0.14, "ωB97M-V": -3.34}, "agreement": "The slab's 4 methods with dispersion agree on the sign, and span 0.79 eV, or 25% of r²SCAN+rVV10's value. RPBE, without dispersion, has the same sign as r²SCAN+rVV10."}, {"quantity": "desorption energy of what leaves", "definition": "The energy of the products apart less that of the path's end. It includes the surface's relaxation afterwards, and no barrier to it was searched for.", "eV": {"r²SCAN+rVV10": 0.52, "HSE06-D3(BJ)": 0.6, "rev-vdW-DF2": 0.42, "RPBE": -0.31, "ωB97M-V": 0.56}, "agreement": "The slab's 4 methods with dispersion agree on the sign, and span 0.18 eV, or 35% of r²SCAN+rVV10's value. RPBE, without dispersion, has the opposite sign to r²SCAN+rVV10.", "zero_point_term_to_add_eV": {"r²SCAN+rVV10": -0.03}}], "rate_constants": {"about": "log₁₀ of rates in s⁻¹ over one saddle at one site, by harmonic transition-state theory. Each takes its method's energies, and r²SCAN+rVV10's quantum vibrations of the atoms that the zero-point terms cover, with those under 50 cm⁻¹ raised to that. The spread is that of the methods with dispersion. It isn't the whole error, since tunnelling, other paths, anharmonic motion and the other atoms' entropy are left out. None is given where a barrier is too low for the theory, or from a molecule that the method binds by under 3kT. They haven't been checked against measurements, and aren't rates of growth or etching.", "tables": [{"of": "From the adsorbed complex over the saddle. The molecule can desorb instead, so this doesn't rank gases by how readily they react.", "rates": [{"celsius": 100, "log10_per_second": {"r²SCAN+rVV10": 2.6, "HSE06-D3(BJ)": 2.0, "rev-vdW-DF2": 3.5, "RPBE": null, "ωB97M-V": -0.4}, "spread_in_decades": 3.9}, {"celsius": 200, "log10_per_second": {"r²SCAN+rVV10": 4.9, "HSE06-D3(BJ)": 4.4, "rev-vdW-DF2": 5.6, "RPBE": null, "ωB97M-V": 2.5}, "spread_in_decades": 3.1}, {"celsius": 300, "log10_per_second": {"r²SCAN+rVV10": 6.4, "HSE06-D3(BJ)": 6.0, "rev-vdW-DF2": 7.0, "RPBE": null, "ωB97M-V": 4.4}, "spread_in_decades": 2.6}, {"celsius": 400, "log10_per_second": {"r²SCAN+rVV10": 7.4, "HSE06-D3(BJ)": 7.1, "rev-vdW-DF2": 7.9, "RPBE": null, "ωB97M-V": 5.8}, "spread_in_decades": 2.1}]}, {"of": "Backwards from the path's end over the saddle. The molecule can desorb instead, so this doesn't rank gases by how readily they react.", "rates": [{"celsius": 100, "log10_per_second": {"r²SCAN+rVV10": -21.8, "HSE06-D3(BJ)": -24.1, "rev-vdW-DF2": -19.7, "RPBE": null, "ωB97M-V": -25.4}, "spread_in_decades": 5.7}, {"celsius": 200, "log10_per_second": {"r²SCAN+rVV10": -14.7, "HSE06-D3(BJ)": -16.5, "rev-vdW-DF2": -13.0, "RPBE": null, "ωB97M-V": -17.5}, "spread_in_decades": 4.5}, {"celsius": 300, "log10_per_second": {"r²SCAN+rVV10": -10.1, "HSE06-D3(BJ)": -11.6, "rev-vdW-DF2": -8.7, "RPBE": null, "ωB97M-V": -12.4}, "spread_in_decades": 3.7}, {"celsius": 400, "log10_per_second": {"r²SCAN+rVV10": -6.8, "HSE06-D3(BJ)": -8.1, "rev-vdW-DF2": -5.6, "RPBE": null, "ωB97M-V": -8.8}, "spread_in_decades": 3.2}]}]}, "notes": ["A separate search over sites and conformers found no product of this equation alone that lies more than 0.05 eV below this path's."], "states": {"about": "All of these are r²SCAN+rVV10's, unless a key names another method. An atom's number is its place in the cell, and a bonded neighbour is any atom within about 1.3 times the sum of the covalent radii, which at a saddle can be a mere contact. Energies count from the surface before the step, with any arriving gas far away. An imaginary wavenumber is from DFT's curvature along a direction that the optimiser's model gave, so its size is a lower limit. Stiff vibrations are the harmonic ones above 1300 cm⁻¹, of the atoms around the reacting bonds alone. A slab's gap and edges are those of the whole thin slab at its k-points, surface states and underside included, so they aren't the material's own. Where a molecule has no bound empty level, its LUMO is a state of its box. The dipole is the whole cell's, and is positive where its positive end is on top.", "in_order": [{"state": "the surface before the step", "is": "a minimum", "lengths_Å": {"O121–H124": 0.96}, "stiff_vibrations_per_cm": [3843], "bonded_neighbours_Å": {"O109": "Hf107 2.16, Hf100 2.16, Hf97 2.19", "O121": "H124 0.96, Hf97 2.03", "H124": "O121 0.96"}, "bader_charges_e": {"O109": -1.38, "O121": -1.25, "H124": 0.57}, "gap_eV": {"r²SCAN+rVV10": 4.86, "HSE06-D3(BJ)": 5.98}, "band_edges_from_the_vacuum_eV": {"r²SCAN+rVV10": {"highest_filled": -7.01, "lowest_empty": -2.15}, "HSE06-D3(BJ)": {"highest_filled": -7.74, "lowest_empty": -1.76}}, "dipole_e_Å": 0.01}, {"state": "the arriving gas", "is": "a molecule of HfC₁₁H₂₃N₃", "lengths_Å": {"Hf127–C128": 2.55, "Hf127–C129": 2.56, "Hf127–C130": 2.53, "Hf127–C131": 2.51, "Hf127–C132": 2.54}, "bonded_neighbours_Å": {"Hf127": "N157 2.04, N139 2.04, N148 2.05, C131 2.51, C130 2.53, C132 2.54, C128 2.55, C129 2.56", "C128": "H133 1.08, C132 1.41, C129 1.42, Hf127 2.55", "C129": "H134 1.08, C130 1.41, C128 1.42, Hf127 2.56", "C130": "H135 1.08, C129 1.41, C131 1.42, Hf127 2.53", "C131": "H136 1.08, C132 1.41, C130 1.42, Hf127 2.51", "C132": "H137 1.08, C128 1.41, C131 1.41, Hf127 2.54"}, "bader_charges_e": {"Hf127": 2.35, "C128": -0.16, "C129": -0.15, "C130": -0.15, "C131": -0.17, "C132": -0.14}, "homo_lumo_gap_eV": {"r²SCAN+rVV10": 3.76, "HSE06-D3(BJ)": 4.56}}, {"state": "the adsorbed complex", "is": "a minimum off the path, the lowest that was found with the gas whole, which may lie at another site", "energy_eV": -1.5, "lengths_Å": {"Hf127–C128": 2.53, "Hf127–C129": 2.52, "Hf127–C130": 2.51, "Hf127–C131": 2.51, "Hf127–C132": 2.52, "N139–Hf108": 2.44, "H159–Hf102": 2.39}, "bonded_neighbours_Å": {"Hf102": "O81 1.98, O104 2.11, O96 2.13, O110 2.13, O114 2.14, O90 2.24", "Hf108": "O95 2.07, O82 2.12, O110 2.17, O87 2.17, O115 2.18, O113 2.21, N139 2.44", "Hf127": "N148 2.03, N157 2.04, N139 2.23, C130 2.51, C131 2.51, C132 2.52, C129 2.52, C128 2.53", "C128": "H133 1.08, C129 1.41, C132 1.42, Hf127 2.53", "C129": "H134 1.08, C128 1.41, C130 1.42, Hf127 2.52", "C130": "H135 1.08, C131 1.41, C129 1.42, Hf127 2.51", "C131": "H136 1.08, C130 1.41, C132 1.41, Hf127 2.51", "C132": "H137 1.08, C131 1.41, C128 1.42, Hf127 2.52", "N139": "C140 1.49, C138 1.49, Hf127 2.23, Hf108 2.44", "H159": "C156 1.11"}, "bader_charges_e": {"Hf102": 2.69, "Hf108": 2.73, "Hf127": 2.36, "C128": -0.17, "C129": -0.17, "C130": -0.16, "C131": -0.15, "C132": -0.15, "N139": -1.25, "H159": -0.03, "sum over the atoms from the gas": 0.1}, "gap_eV": {"r²SCAN+rVV10": 3.98, "HSE06-D3(BJ)": 4.9}, "dipole_e_Å": 0.74, "other_bonds_since_the_reactants": "Hf108–N139 formed"}, {"state": "the path's start", "is": "a minimum", "energy_eV": -1.25, "lengths_Å": {"H124–C128": 2.23, "Hf127–O121": 2.15, "O121–H124": 0.98, "Hf127–O109": 3.47, "Hf127–C128": 3.84, "Hf127–C129": 3.48, "Hf127–C130": 2.63, "Hf127–C131": 2.48, "Hf127–C132": 3.33}, "bonded_neighbours_Å": {"O109": "Hf100 2.14, Hf107 2.14, Hf97 2.16", "O121": "H124 0.98, Hf127 2.15, Hf97 2.16", "H124": "O121 0.98", "Hf127": "N148 2.08, N139 2.11, N157 2.17, O121 2.15, C131 2.48, C130 2.63", "C128": "H133 1.08, C132 1.40, C129 1.41", "C129": "H134 1.08, C130 1.40, C128 1.41", "C130": "H135 1.08, C129 1.40, C131 1.43, Hf127 2.63", "C131": "H136 1.08, C132 1.42, C130 1.43, Hf127 2.48", "C132": "H137 1.09, C128 1.40, C131 1.42"}, "bader_charges_e": {"O109": -1.36, "O121": -1.32, "H124": 0.59, "Hf127": 2.47, "C128": -0.08, "C129": -0.1, "C130": -0.2, "C131": -0.27, "C132": -0.11, "sum over the atoms from the gas": 0.1}, "gap_eV": {"r²SCAN+rVV10": 3.26, "HSE06-D3(BJ)": 4.16}, "dipole_e_Å": 0.34, "other_bonds_since_the_reactants": "Hf100–N157 formed"}, {"state": "the saddle", "is": "a saddle", "energy_eV": -0.56, "lengths_Å": {"H124–C128": 1.29, "Hf127–O121": 2.03, "O121–H124": 1.39, "Hf127–O109": 3.49, "Hf127–C128": 3.56, "Hf127–C129": 3.4, "Hf127–C130": 2.82, "Hf127–C131": 2.68, "Hf127–C132": 3.23}, "angles_deg": {"O121–H124–C128": 162, "Hf127–C128–H124": 44, "H124–O121–Hf127": 107, "C128–Hf127–O121": 47, "C129–Hf127–O121": 60, "C130–Hf127–O121": 83, "C131–Hf127–O121": 87, "C132–Hf127–O121": 64}, "imaginary_wavenumber_per_cm": 896, "bonded_neighbours_Å": {"O109": "Hf107 2.11, Hf100 2.13, Hf97 2.18", "O121": "Hf127 2.03, Hf97 2.07", "H124": "C128 1.29", "Hf127": "O121 2.03, N139 2.08, N148 2.11, N157 2.17, C131 2.68, C156 2.78, C130 2.82", "C128": "H133 1.08, H124 1.29, C132 1.44, C129 1.45", "C129": "H134 1.08, C130 1.37, C128 1.45", "C130": "H135 1.08, C129 1.37, C131 1.45, Hf127 2.82", "C131": "H136 1.08, C132 1.38, C130 1.45, Hf127 2.68", "C132": "H137 1.08, C131 1.38, C128 1.44"}, "bader_charges_e": {"O109": -1.36, "O121": -1.29, "H124": 0.37, "Hf127": 2.49, "C128": -0.18, "C129": -0.04, "C130": -0.14, "C131": -0.19, "C132": -0.07}, "gap_eV": {"r²SCAN+rVV10": 3.18, "HSE06-D3(BJ)": 4.11}, "dipole_e_Å": 0.53, "other_bonds_since_the_reactants": "Hf100–N157 formed"}, {"state": "the path's end", "is": "a minimum", "energy_eV": -3.15, "lengths_Å": {"H124–C128": 1.1, "Hf127–O121": 1.92, "O121–H124": 6.53, "Hf127–O109": 2.2, "Hf127–C128": 6.46, "Hf127–C129": 6.18, "Hf127–C130": 5.92, "Hf127–C131": 6.05, "Hf127–C132": 6.37}, "bonded_neighbours_Å": {"O109": "Hf127 2.20, Hf100 2.20, Hf107 2.21, Hf97 2.28", "O121": "Hf127 1.92, Hf97 2.06", "H124": "C128 1.10", "Hf127": "O121 1.92, O109 2.20, N139 2.06, N157 2.17, N148 2.19, C156 2.66", "C128": "H133 1.10, H124 1.10, C132 1.49, C129 1.50", "C129": "H134 1.08, C130 1.35, C128 1.50", "C130": "H135 1.08, C129 1.35, C131 1.46", "C131": "H136 1.08, C132 1.35, C130 1.46", "C132": "H137 1.08, C131 1.35, C128 1.49"}, "bader_charges_e": {"O109": -1.4, "O121": -1.28, "H124": 0.0, "Hf127": 2.49, "C128": -0.01, "C129": -0.06, "C130": -0.03, "C131": -0.04, "C132": -0.05}, "gap_eV": {"r²SCAN+rVV10": 3.35, "HSE06-D3(BJ)": 4.35}, "dipole_e_Å": 0.39, "other_bonds_since_the_reactants": "Hf100–N157 and Hf107–N148 formed"}, {"state": "the surface after the step", "is": "a minimum", "lengths_Å": {"Hf127–O121": 1.92, "Hf127–O109": 2.19}, "bonded_neighbours_Å": {"O109": "Hf127 2.19, Hf100 2.20, Hf107 2.21, Hf97 2.28", "O121": "Hf127 1.92, Hf97 2.06", "Hf127": "O121 1.92, O109 2.19, N139 2.06, N157 2.17, N148 2.19, C156 2.66"}, "bader_charges_e": {"O109": -1.4, "O121": -1.28, "Hf127": 2.49}, "gap_eV": {"r²SCAN+rVV10": 3.42, "HSE06-D3(BJ)": 4.41}, "band_edges_from_the_vacuum_eV": {"r²SCAN+rVV10": {"highest_filled": -5.02, "lowest_empty": -1.6}, "HSE06-D3(BJ)": {"highest_filled": -5.63, "lowest_empty": -1.21}}, "dipole_e_Å": 0.44, "other_bonds_since_the_reactants": "Hf100–N157 and Hf107–N148 formed"}, {"state": "the leaving gas", "is": "a molecule of C₅H₆", "lengths_Å": {"H124–C128": 1.1}, "bonded_neighbours_Å": {"H124": "C128 1.10", "C128": "H124 1.10, H133 1.10, C129 1.50, C132 1.50", "C129": "H134 1.08, C130 1.35, C128 1.50", "C130": "H135 1.08, C129 1.35, C131 1.46", "C131": "H136 1.08, C132 1.35, C130 1.46", "C132": "H137 1.08, C131 1.35, C128 1.50"}, "bader_charges_e": {"H124": 0.03, "C128": 0.02, "C129": -0.05, "C130": -0.04, "C131": -0.04, "C132": -0.05}, "homo_lumo_gap_eV": {"r²SCAN+rVV10": 4.15, "HSE06-D3(BJ)": 5.0}}]}, "structures": {"about": "Positions in Å of the reacting groups and the atoms that hold them, with the vacuum along +z. The slab is periodic in its plane, so two bonded atoms may be printed a cell apart. The minima and saddles are r²SCAN+rVV10's.", "the path's start": "Hf97 -3.59 9.32 14.79; Hf100 -1.14 6.88 15.00; Hf107 -0.60 10.85 15.06; O109 -1.54 8.95 15.36; O121 -3.67 9.22 16.94; H124 -3.84 10.11 17.32; Hf127 -2.75 8.02 18.48; C128 -2.76 11.85 18.18; C129 -3.72 11.32 19.06; C130 -3.13 10.27 19.79; C131 -1.78 10.14 19.32; C132 -1.57 11.13 18.33; H133 -2.93 12.67 17.51; H134 -4.74 11.66 19.17; H135 -3.56 9.78 20.65; H136 -0.99 9.62 19.86; H137 -0.61 11.36 17.88; C138 -4.80 5.71 19.03; N139 -4.62 7.04 18.46; C140 -5.89 7.75 18.45; H141 -5.34 5.75 19.98; H142 -5.37 5.07 18.34; H143 -3.84 5.23 19.22; H144 -5.80 8.70 17.92; H145 -6.68 7.15 17.96; H146 -6.26 7.94 19.47; C147 -1.26 7.19 21.17; N148 -2.49 7.36 20.42; C149 -3.58 7.38 21.39; H150 -0.39 7.10 20.53; H151 -1.08 8.04 21.85; H152 -1.30 6.29 21.79; H153 -3.40 8.14 22.17; H154 -4.53 7.60 20.92; H155 -3.67 6.42 21.91; C156 0.06 7.64 17.86; N157 -1.19 6.92 17.46; C158 -1.13 5.55 18.03; H159 0.93 7.03 17.60; H160 0.14 8.59 17.33; H161 0.12 7.83 18.93; H162 -2.08 5.04 17.86; H163 -0.93 5.56 19.11; H164 -0.33 4.98 17.56", "the saddle": "Hf97 -3.58 9.33 14.88; Hf100 -1.14 6.89 14.99; Hf107 -0.59 10.85 15.00; O109 -1.48 8.97 15.33; O121 -3.56 9.27 16.95; H124 -3.45 10.58 17.39; Hf127 -2.81 8.09 18.43; C128 -3.17 11.61 18.11; C129 -4.03 11.17 19.18; C130 -3.30 10.36 20.02; C131 -1.93 10.35 19.56; C132 -1.84 11.18 18.45; H133 -3.39 12.48 17.50; H134 -5.09 11.35 19.24; H135 -3.66 9.87 20.91; H136 -1.09 9.91 20.09; H137 -0.93 11.42 17.92; C138 -4.82 5.76 19.07; N139 -4.63 7.08 18.47; C140 -5.89 7.80 18.40; H141 -5.40 5.83 20.00; H142 -5.36 5.10 18.38; H143 -3.86 5.31 19.32; H144 -5.78 8.72 17.83; H145 -6.68 7.17 17.93; H146 -6.28 8.05 19.40; C147 -1.23 7.31 21.17; N148 -2.46 7.46 20.42; C149 -3.55 7.44 21.39; H150 -0.36 7.21 20.53; H151 -1.05 8.17 21.84; H152 -1.27 6.42 21.81; H153 -3.38 8.18 22.20; H154 -4.51 7.67 20.93; H155 -3.62 6.46 21.88; C156 -0.11 7.75 17.87; N157 -1.28 6.94 17.42; C158 -1.19 5.59 18.04; H159 0.80 7.14 17.84; H160 0.04 8.61 17.23; H161 -0.21 8.11 18.91; H162 -2.11 5.04 17.83; H163 -1.06 5.65 19.12; H164 -0.33 5.05 17.63", "the path's end": "Hf97 -3.65 9.29 14.76; Hf100 -1.10 6.82 14.96; Hf107 -0.62 10.92 15.21; O109 -1.52 8.92 15.47; O121 -3.80 8.77 16.75; H124 -0.45 14.48 17.97; Hf127 -2.08 8.78 17.59; C128 0.32 15.24 18.18; C129 -0.23 16.49 18.78; C130 0.39 16.72 19.96; C131 1.34 15.65 20.22; C132 1.31 14.76 19.20; H133 0.83 15.45 17.23; H134 -0.97 17.13 18.31; H135 0.22 17.57 20.61; H136 1.97 15.59 21.10; H137 1.89 13.87 19.09; C138 -1.67 8.76 20.75; N139 -2.52 8.56 19.59; C140 -3.82 8.08 20.00; H141 -2.11 9.49 21.45; H142 -1.53 7.83 21.31; H143 -0.69 9.14 20.46; H144 -4.48 7.93 19.14; H145 -3.75 7.11 20.53; H146 -4.32 8.78 20.68; C147 -0.18 11.18 18.44; N148 -1.27 10.81 17.52; C149 -2.45 11.61 17.91; H150 0.64 10.47 18.40; H151 0.24 12.17 18.19; H152 -0.55 11.24 19.47; H153 -2.24 12.68 17.84; H154 -3.31 11.42 17.27; H155 -2.74 11.38 18.94; C156 0.25 7.51 17.87; N157 -0.99 6.92 17.31; C158 -1.36 5.75 18.12; H159 1.10 6.84 17.72; H160 0.50 8.45 17.36; H161 0.15 7.68 18.95; H162 -2.38 5.44 17.89; H163 -1.30 5.99 19.19; H164 -0.67 4.92 17.92"}, "notes_on_the_results": {"doubts": ["The path starts where Hf127–C128 and Hf127–C129 parted already. No path up to there was converged, so a higher saddle may come first.", "In the adsorbed complex, from which the barrier counts, the gas is bonded to Hf108 and not to the reacting site. By the saddle that hold has given way to Hf100–N157, and the value includes that change."]}, "run_times": ["search for the step's paths with the learned potential PET-MAD and D3(BJ) (164 atoms): 6,028 s on 16 vCPUs (Intel Xeon).", "first guesses at the step's saddles with the learned potential PET-MAD and D3(BJ) (164 atoms): 935 s on 16 vCPUs (AMD EPYC).", "searches for saddles and their ends with a learned potential, and not DFT, 3 runs (164 atoms): 43 to 639 s each on one shared H100.", "turning groups about their bonds, with no energies: 4 s on 4 vCPUs (AMD EPYC).", "relaxations with a learned potential, and not DFT, 2 runs (153 to 164 atoms): 51 to 99 s each on one shared H100.", "checks of the proposed structures with the learned potential PET-MAD and D3(BJ), 2 runs (164 atoms): 90 to 380 s each on 8 vCPUs (AMD EPYC, Intel Xeon).", "r²SCAN+rVV10 relaxation in our DFT code, with the learned potential PET-MAD choosing the steps, 11 runs (126 to 164 atoms): 46 to 184 s each on 16 vCPUs (AMD EPYC, AMD EPYC 9755, Intel Xeon).", "r²SCAN+rVV10 single point in our DFT code, with a search for lower electronic states, 14 runs (126 to 164 atoms): 105 to 471 s each on 16 vCPUs (AMD EPYC, AMD EPYC 9755).", "r²SCAN+rVV10 relaxation of a molecule in our DFT code, with the learned potential PET-MAD choosing the steps (38 atoms): 103 s on 16 vCPUs (AMD EPYC).", "r²SCAN+rVV10 single point of a molecule in our DFT code, with a search for lower electronic states (38 atoms): 48 s on 16 vCPUs (AMD EPYC).", "r²SCAN+rVV10 search for saddles and their ends in our DFT code, with the learned potential PET-MAD choosing the steps, 3 runs (164 atoms): 2,016 to 5,104 s each on 16 vCPUs (AMD EPYC).", "search for the lowest product with the learned potential PET-MAD and D3(BJ) (164 atoms): 638 s on 16 vCPUs (Intel Xeon).", "relaxations with the learned potential PET-MAD and D3(BJ) (153 atoms): 215 s on 16 vCPUs (AMD EPYC).", "r²SCAN+rVV10 relaxation of a molecule in our DFT code, with the learned potential PET-MAD choosing the steps, 2 runs (11 atoms): 38 to 42 s each on 8 vCPUs (AMD EPYC).", "r²SCAN+rVV10 single point of a molecule in our DFT code, with a search for lower electronic states, 2 runs (11 atoms): 53 to 63 s each on 8 vCPUs (AMD EPYC).", "rev-vdW-DF2 single point of a molecule in our DFT code, with a search for lower electronic states (38 atoms): 42 s on 16 vCPUs (AMD EPYC).", "RPBE single point of a molecule in our DFT code, with a search for lower electronic states (38 atoms): 29 s on 16 vCPUs (AMD EPYC).", "HSE06-D3(BJ) single point of a molecule in our DFT code, with a search for lower electronic states (38 atoms): 12 s on one H200.", "ωB97M-V single point of a molecule in our DFT code, with a search for lower electronic states (38 atoms): 45 s on one H200.", "rev-vdW-DF2 single point of a molecule in our DFT code, with a search for lower electronic states (11 atoms): 28 s on 8 vCPUs (AMD EPYC).", "RPBE single point of a molecule in our DFT code, with a search for lower electronic states (11 atoms): 12 s on 8 vCPUs (AMD EPYC).", "HSE06-D3(BJ) single point of a molecule in our DFT code, with a search for lower electronic states (11 atoms): 31 s on 8 vCPUs (AMD EPYC).", "ωB97M-V single point of a molecule in our DFT code, with a search for lower electronic states (11 atoms): 97 s on 8 vCPUs (AMD EPYC).", "rev-vdW-DF2 single point in our DFT code, with a search for lower electronic states (126 atoms): 72 s on 16 vCPUs (AMD EPYC).", "RPBE single point in our DFT code, with a search for lower electronic states (126 atoms): 60 s on 16 vCPUs (AMD EPYC).", "HSE06-D3(BJ) single point in our DFT code, with a search for lower electronic states (126 atoms): 18 s on one H200.", "ωB97M-V single point in our DFT code, with a search for lower electronic states (126 atoms): 56 s on one H200.", "rev-vdW-DF2 single points on 5 structures in our DFT code, with a search for lower electronic states (164 atoms): 858 s on 16 vCPUs (AMD EPYC 9755).", "RPBE single points on 5 structures in our DFT code, with a search for lower electronic states (164 atoms): 676 s on 16 vCPUs (AMD EPYC 9755).", "HSE06-D3(BJ) single points on 5 structures in our DFT code, with a search for lower electronic states (164 atoms): 6,878 s on 16 vCPUs (AMD EPYC 9755).", "ωB97M-V single points on 5 structures in our DFT code, with a search for lower electronic states (164 atoms): 22,224 s on 16 vCPUs (AMD EPYC 9755).", "r²SCAN+rVV10 force constants by finite differences in our DFT code, 7 runs (38 to 164 atoms): 440 to 2,173 s each on 16 vCPUs (AMD EPYC, Intel Xeon 6975P-C).", "r²SCAN+rVV10 force constants by finite differences in our DFT code (11 atoms): 227 s on 8 vCPUs (AMD EPYC).", "search for paths from the adsorbed complex with the learned potential PET-MAD and D3(BJ) (164 atoms): 5,646 s on 8 vCPUs (AMD EPYC 9755).", "r²SCAN+rVV10 search for a saddle in our DFT code, with the learned potential PET-MAD choosing the steps (164 atoms): 531 s on 16 vCPUs (Intel Xeon 6975P-C)."]}